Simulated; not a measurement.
{"film": "amorphous In–Mg oxide (In:Mg = 5:1)", "defect": "one added H", "series": "Added H atoms in amorphous In–Mg oxide (In:Mg = 5:1), from site to site", "method": "Plane-wave PAW DFT in our DFT code, at the one k-point (¼, ¼, ¼) and at the film's own fixed lattice. r²SCAN found the structures, with the middle of a smooth cutoff at 330 eV in the searches and then at 540 eV. HSE06, DD-PBE0 and HISS are single points at those structures, at 510 eV. DD-PBE0 has 1/ε∞ = 0.254 of exact exchange, by the film's calculated ε∞, and HISS is a double range-separated hybrid. An even number of electrons was relaxed without spin, and then tested for a lower magnetic state in r²SCAN, but in the hybrids only at saddles with a narrow gap. \"HSE06, relaxed\" is no single point, but has each structure converged again in HSE06. At each charge DFT relaxed starting structures about the site, and for a full shell that stayed there a learned potential proposed more. The lowest form at the site was taken, which needn't be the lowest in the cell. Where hops were searched, it then settled, step by step, into any lower minimum that it reaches with its electrons kept, either over less than 0.2 eV or, if that minimum is no hop away, by a way no higher than its lowest hop. Values are for the settled form unless they say otherwise. H was searched throughout one sphere, of radius 3.5 Å about an O, so its forms lie at different places. At +1 it's a hydroxyl. At −1 it was searched as H⁻ on metal, and separately as a hydroxyl beside two electrons that metals trap within 4.2 Å of the H, and a level takes the lower of those in each method unless it says otherwise. That second search mostly began by drawing two metals together as the O between them made way, or by making room for a lone pair on any Sn, Sb or Ge. It had no learned potential, hops or settling, so how fast its form arises is unknown, and charge 0 wasn't started from it. A formation energy has the Fermi level at the conduction edge, counts O from ½O₂ and H from ½H₂ at rest, and has Kumagai and Oba's correction for a charge's images. A level (q/q′) is the Fermi level at which those charges tie. Levels are counted from the same method's conduction edge in the perfect cell, with its atoms at rest, so a negative one is in the gap and a positive one in the band. That edge is at Γ, from a 2×2×2 mesh. Electrons that spread over more than a quarter of the atoms are the band's, and give no value. Atoms' shares and charges, lengths and harmonic wavenumbers are r²SCAN's. A free energy adds the ideal gas and three modes for each atom that comes or goes, and no other change in the film's vibrations or edges. To see whether the glass itself had relaxed, each full shell's form was undone, with any missing O put back in the best of up to 25 holes. A form one hop away wasn't, and may include such a gain. It's the end of one of the lowest few hops, and others may end lower. A metal counts as bonded to O and to H within 2.65 and 2.45 Å for In and 2.65 and 2.45 Å for Mg. A bond to O is broken or made if it passes that by 0.15 Å on both sides. Coordinates are in Å from the O, the vacant site, the H or the middle of two H.", "film's_making": "The film is modelled by 6 cubic and periodic cells of 145 atoms, with no surface and no hydrogen of their own. They're fully oxidised (In at +3, Mg at +2), so no cation dopes them, and they have no carriers. A learned potential cooled each from a melt, at 30 K/ps from 1,900 to 700 K, at no pressure. Its cations began mixed at random, and cells so small can't show whether they would separate. 2 more of this film's cells were dropped for beginning to crystallise. r²SCAN relaxed the cells to zero pressure, though a cube keeps a shear stress, mostly of 1 to 2 GPa, and aged them: it put a vacancy (neutral, and +2) or a proton at each O, or a hydride beside each metal atom, relaxed, undid that and relaxed again, and kept forms that were over 0.04 eV lower with no O–O or metal–metal bond. A wider search can still find lower ones. A sputtered or ALD film isn't made so, and its structure may differ.", "known_errors": "A random sample of defects was repeated, across some tens of amorphous oxides of In or Sn with various other cations. At the same structures, 34 r²SCAN levels differed in VASP by 0.03 eV, and 70 formation energies by 0.05 (root mean squares; 2 and 4% of the gap). From each method's conduction edge, 136 levels lay on average 0.53 eV higher in r²SCAN than in the RPA with G₀W₀'s edge, and 0.38 higher in HSE06 (20 and 14% of G₀W₀'s gap). DD-PBE0's and HISS's differed from the RPA's by 2 and 4% of it (root mean squares), though their gaps are 19 and 23% wider. None of those was a one-electron level, or that of a hydroxyl's own search. At 16 sites in ten oxides with other cations than In, Ga and Zn, about 50% more starts were added to r²SCAN's search for a hydroxyl at −1. Fourteen kept their energy within 0.05 eV. One came out 0.09 eV higher, and one 0.74 lower, which lowers its level by about a third of r²SCAN's gap. The following tests are of the same methods in amorphous In–Ga–Zn oxides. At 34 sites r²SCAN's search was repeated with twice the effort and another seed. Of their 60 forms, 49 kept their energy within 0.05 eV. Seven came out lower, by up to 0.4 eV (about 30% of r²SCAN's gap), and four higher, by up to 0.75. Forms in five compositions were relaxed again in cells eight times as large, in r²SCAN at the lower cutoff and with no new search. Some bare vacancies then gave their electrons to the band, and fell by 0.4 to 1.5 eV (30% of r²SCAN's gap or more), so the small cell can hold forms that a film wouldn't. They were all three neutral ones whose filled level lay within 0.3 eV of the conduction edge, three of 13 from there to 0.7, and seven of nine at +1 within 0.6, but none of 13 deeper forms. With electrons kept at the defect, 39 levels moved by 0.05 eV (root mean square; 4% of that gap), and 81 formation energies by 0.06, but 20 others, in which more than five atoms move over 0.5 Å, by 0.18 (15%). Those tests were made before the hydroxyl was searched at −1. With about twice the starts its energy stayed within 0.05 eV at 17 of 24 sites, fell at six, by up to 0.3 eV (about 25% of r²SCAN's gap), and rose at one, by 0.4. A site then also starts from the whole cell's other minima, which lowered about one in eight, by a median of 0.3 eV and up to 1.2. Others may be missed by as much. In cells eight times as large, 20 forms with two electrons trapped beside one H were relaxed again too. Five of the nine whose filled level lay over r²SCAN's conduction edge or within 0.3 eV of it gave them to the band, but none of 11 deeper ones. With their electrons kept, their levels moved by 0.05 eV (root mean square; 3% of r²SCAN's gap). With the hydroxyl, 13 r²SCAN levels differed in VASP by 0.02 eV (2% of the gap), and 11 lay on average 0.57 eV over the RPA's, HSE06's 0.36 over, DD-PBE0's 0.04 under and HISS's 0.06 over (19, 12, 1 and 2% of G₀W₀'s gap). The correction for images puts its whole charge at the H, which by a model of two point charges lowers its level by about 0.02 eV.", "lab_check": "Nothing that this method gives for defects in this film has been checked against measurements. Against six measured amorphous oxides with Sn or Mg, HSE06's gaps were on average 31% too narrow, and HISS's and DD-PBE0's 12 and 15% off (root mean squares). What follows is of the same method in oxides of In, Ga and Zn alone. We found no measured thermodynamic level or formation energy of this defect in an amorphous film, so those and their trends with composition are unchecked. r²SCAN and HSE06 make H a shallow donor in crystalline ZnO, In₂O₃ and β-Ga₂O₃, as H or muonium is observed to be, while DD-PBE0 and HISS put its (+1/−1) level 0.3 eV under β-Ga₂O₃'s conduction edge. In dense amorphous InGaZnO₄ each method makes the lowest H⁺ stabler than the lowest H⁻ up to the conduction edge, in all eight cells, and in HSE06 no neutral atom was stable at any of 58 sites, as measured carriers and muons imply. A hydroxyl beside two trapped electrons, which was searched after that check, is stabler than the cell's lowest H⁺ at the edge in one of them in DD-PBE0 and HISS, and in none in r²SCAN or HSE06. With no bar set, H⁻'s filled level there (at the 50 or so sites where it stood out from the valence band) was on average 27% shallower in HSE06 than a measured state that grows with H but may be OH's, and 3 to 6% deeper in HISS and DD-PBE0. Five of hydrogen's harmonic wavenumbers in crystalline ZnO and In₂O₃ were 5.3% from measured ones in r²SCAN (root mean square, with the stretches' anharmonicity taken out), which just misses our bar of 5%. HSE06's gap of amorphous InGaZnO₄ is 21% under measured ones, and DD-PBE0's and HISS's are 8 to 9% over.", "cell": {"atoms": "In50 Mg10 O85", "side_Å": 12.41, "film's_density_g/cm³": 6.47}, "site": "cell 1, site 112, an O that was chosen at random, apart from its cell's others", "cell's_gap_eV": {"r²SCAN": 1.15, "HSE06": 2.13, "DD-PBE0": 2.86, "HISS": 3.06, "HSE06, relaxed": 2.2}, "calculated_static_permittivity_in_the_correction": 14.6, "charges": [{"charge": "+1", "starting_structures": "58, of which 5 went to another place or bonding", "hydrogen_is": "a hydroxyl", "hydrogen": [{"nearest_O_Å": 0.98, "next_O_Å": 1.89, "between_those_O_Å": 2.82, "nearest_O's_metals": "Mg at 2.05 Å (5 O), Mg at 2.15 Å (5 O), In at 2.19 Å (6 O)", "Bader_charge_e": 0.6}], "from_the_chosen_site_Å": 1.98, "film's_change": {"furthest_move": "In by 1.32 Å", "move_over_0.5_Å": "2 In and 1 O", "bonds_broken": "4 In–O", "bonds_made": "3 In–O and 1 Mg–O"}, "atoms_within_3.5_Å_xyz": "H 0.00 0.00 0.00; O 0.10 -0.95 -0.20; O -0.90 1.65 0.24; Mg -1.90 0.58 -1.35; O 2.01 0.86 -1.00; Mg 2.10 -1.35 -0.45; In -0.28 -2.35 1.44; Mg -0.47 -2.03 -1.97; In 2.21 1.86 0.74; In -0.99 1.52 2.40; O -0.59 -0.75 2.93; O 0.64 -0.72 -3.06; O -2.24 -1.29 -2.02; O 1.99 -2.19 1.49; In 1.01 1.49 -2.82; O 0.98 2.21 2.42; O -3.22 -1.08 0.77", "H's_wavenumbers_cm⁻¹": [3408, 1011, 823], "formation_energy_eV": {"r²SCAN": -1.37, "HSE06": -1.27, "DD-PBE0": -0.96, "HISS": -0.93, "HSE06, relaxed": -1.24}, "of_which_the_images'_correction_in_r²SCAN_eV": 0.1, "to_add_for_a_free_energy_eV": {"for its H, against 0.05 bar of H₂": {"100 °C": 0.44}}}, {"charge": "0", "searched_without": "any start from the hydroxyl beside trapped electrons, which with one electron may be a form too, and the lowest", "starting_structures": "2, of which 2 gave electrons to the conduction band", "no_form": "r²SCAN found none here, and the hybrids weren't tried."}, {"charge": "−1", "searched_as": "H⁻ on metal", "starting_structures": "45, of which 21 gave electrons to the conduction band and 2 went to another place or bonding", "hydrogen_is": "H on metal", "hydrogen": [{"nearest_O_Å": 2.342, "its_metals": "In at 1.74 Å (5 O), Mg at 1.90 Å (4 O)", "Bader_charge_e": -0.49}], "from_the_chosen_site_Å": 3.15, "film's_change": {"furthest_move": "In by 1.17 Å", "move_over_0.5_Å": "2 In and 3 O", "bonds_broken": "4 In–O and 1 Mg–O", "bonds_made": "4 In–O and 1 Mg–O"}, "atoms_within_3.5_Å_xyz": "H 0.00 0.00 0.00; In 0.46 1.68 0.07; Mg 0.31 -1.58 -1.00; O -1.67 -1.29 -1.02; O 0.33 -2.28 0.93; O 1.70 0.80 1.75; O 0.42 1.90 -2.01; O -0.69 2.27 1.81; In 1.35 -1.16 2.42; O 1.72 -0.91 -2.33; In -2.00 -2.38 0.72; O -2.68 1.77 -0.37; O -2.27 -0.77 2.28; O 2.61 2.08 -0.48; In -2.63 1.51 1.74", "H's_wavenumbers_cm⁻¹": [1935, 714, 501], "highest_filled_Kohn–Sham_level_with_over_8%_on_H,_where_near_or_over_the_valence_edge_eV": {"r²SCAN": -0.58, "HSE06": -1.39, "DD-PBE0": -2.11, "HISS": -2.17, "HSE06, relaxed": -1.41}, "formation_energy_eV": {"r²SCAN": 2.16, "HSE06": 2.13, "DD-PBE0": 1.81, "HISS": 1.87, "HSE06, relaxed": 2.07}, "of_which_the_images'_correction_in_r²SCAN_eV": 0.09, "a_lower_form_one_hop_away": {"hop": "H moves among the metals", "barrier_in_r²SCAN_eV": 0.36, "formation_energy_eV": {"r²SCAN": 1.71, "HSE06": 1.62, "DD-PBE0": 1.3, "HISS": 1.29, "HSE06, relaxed": 1.58}}, "to_add_for_a_free_energy_eV": {"for its H, against 0.05 bar of H₂": {"100 °C": 0.31}}}, {"charge": "−1", "searched_as": "a hydroxyl beside two trapped electrons", "starting_structures": "83, of which 65 gave electrons to the conduction band, 4 went to another place or bonding and 3 trapped their charge elsewhere in the film. The structure given was relaxed from a minimum of another search in this cell", "hydrogen_is": "a hydroxyl", "hydrogen": [{"nearest_O_Å": 0.973, "next_O_Å": 2.23, "between_those_O_Å": 3.2, "nearest_O's_metals": "In at 2.16 Å (5 O), In at 2.17 Å (6 O)", "Bader_charge_e": 0.58}], "trapped_electrons": {"of_the_highest_filled_level": "In with 4 O has 29% (and gains 0.85 e), In with 5 O has 4% (and gains 0.07 e)", "closest_of_those_metals": "In–In at 3.34 Å, against 3.65 in the perfect film"}, "from_the_chosen_site_Å": 3.5, "film's_change": {"furthest_move": "O by 2.23 Å", "move_over_0.5_Å": "1 O and 2 In", "bonds_broken": "4 In–O", "bonds_made": "2 In–O"}, "atoms_within_3.5_Å_xyz": "H 0.00 0.00 0.00; O -0.38 -0.88 0.15; O 0.69 2.06 -0.50; In 0.74 -1.66 1.83; O 2.15 -0.02 1.50; In -0.23 -2.23 -1.53; In 1.17 1.16 -2.36; O -2.69 1.03 0.06; In -1.47 2.44 -0.76; O 0.49 -0.77 -2.98; O 3.03 0.63 -1.08; In 2.57 1.93 0.72; In -3.16 -0.95 -0.18; O 2.05 -2.30 -1.31", "H's_wavenumbers_cm⁻¹": [3604, 939, 693], "trapped_electrons'_Kohn–Sham_level_eV": {"r²SCAN": -0.03, "HSE06": -0.44, "DD-PBE0": -1.1, "HISS": -0.85, "HSE06, relaxed": -0.47}, "formation_energy_eV": {"r²SCAN": 1.24, "HSE06": 1.16, "DD-PBE0": 0.86, "HISS": 1.08, "HSE06, relaxed": 1.12}, "of_which_the_images'_correction_in_r²SCAN_eV": 0.09, "to_add_for_a_free_energy_eV": {"for its H, against 0.05 bar of H₂": {"100 °C": 0.44}}, "relaxed_at_+1,_in_r²SCAN_at_the_lower_cutoff": {"over_the_form_given_at_+1_eV": 2.02, "film's_furthest_atom_from_its_first_place_Å": 1.98}}], "level_(+1/−1)_from_the_conduction_edge_eV": {"r²SCAN": 1.31, "HSE06": 1.22, "DD-PBE0": 0.91, "HISS": 1.01, "HSE06, relaxed": 1.18}, "that_level_with_each_form_at_−1_eV": {"searched as H⁻ on metal": {"r²SCAN": 1.77, "HSE06": 1.7, "DD-PBE0": 1.38, "HISS": 1.4, "HSE06, relaxed": 1.65}, "searched as a hydroxyl beside two trapped electrons": {"r²SCAN": 1.31, "HSE06": 1.22, "DD-PBE0": 0.91, "HISS": 1.01, "HSE06, relaxed": 1.18}}, "that_level_with_the_lower_forms_one_hop_away_eV": {"r²SCAN": 1.31, "HSE06": 1.22, "DD-PBE0": 0.91, "HISS": 1.01, "HSE06, relaxed": 1.18}, "stable_charge_at_the_conduction_edge,_before_any_hop": {"r²SCAN": "+1", "HSE06": "+1", "DD-PBE0": "+1", "HISS": "+1", "HSE06, relaxed": "+1"}, "those_methods_agree_on_it": true, "notes": ["At charge +1, the film doesn't go back once the defect is undone, but in r²SCAN stays 0.16 eV over where it began.", "In the first form at −1, the film doesn't go back once the defect is undone, but in r²SCAN stays 0.16 eV over where it began.", "In the second form at −1, in r²SCAN, the highest filled level lies over the conduction edge or within 0.3 eV of it, so in a larger cell the band may take its electrons.", "In the second form at −1, the film doesn't go back once the defect is undone, but in r²SCAN stays 1.93 eV over where it began."], "note_on_the_runs": "A run of rough relaxations has up to four, with the time of all and the steps of the longest.", "run_times": ["rough r²SCAN relaxations of a search, in our DFT code, 56 runs (145 to 146 atoms): 53 to 1,330 s each on 4 vCPUs (AMD EPYC, Intel Xeon).", "relaxations with a learned potential, and not DFT, 2 runs (146 atoms): 7 s each on one shared H100.", "r²SCAN relaxation and single point, in our DFT code, 7 runs (145 to 146 atoms): 129 to 342 s each on 8 vCPUs (AMD EPYC, Intel Xeon).", "single points in HSE06, DD-PBE0, HISS, with the search for lower states, in our DFT code, 4 runs (145 to 146 atoms): 41 to 60 s each on one H100.", "HSE06 relaxation and single point, in our DFT code, 4 runs (145 to 146 atoms): 20 to 25 s each on one H100.", "r²SCAN force constants by finite differences, in our DFT code, 3 runs (146 atoms): 282 to 313 s each on 8 vCPUs (AMD EPYC, Intel Xeon).", "the molecule H₂ in each method, in our DFT code (2 atoms): 42 s on one H200.", "single points in r²SCAN, HSE06, DD-PBE0, HISS, with the search for lower states, in our DFT code (145 atoms): 3,519 s on 32 vCPUs (Intel Xeon).", "single points in HSE06, with the search for lower states, in our DFT code (145 atoms): 489 s on 32 vCPUs (AMD EPYC)."]}